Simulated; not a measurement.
{"formula": "MnGeO", "space_group": "P1", "property": "Bader charges", "method": {"name": "r²SCAN, with Bader's analysis of the density", "program": "our DFT code", "known_error": "In our tests on over 100 crystals, our DFT code's and VASP's mean charges of an element differed by 0.01 e in the median, and by about 0.3 e at most, in perchlorates, where our DFT code's match a calculation with all the electrons."}, "notes": ["Sites are numbered by element in the order of the structure's list, and are given only where an element's atoms differ by 0.05 e or more.", "A Bader charge is not an oxidation state: in a salt it's usually smaller, and in an alloy it also counts how the atoms share the space.", "Our own script averages the atoms' charges, and gives any maximum of the density on a bond between two like atoms of a non-metal or metalloid to those atoms.", "Electrons between the atoms, as in an electride, count as an atom's unless the density has a maximum there.", "The remaining notes are on the crystal's structure and ground state.", "Without a U, r²SCAN can turn an insulating oxide or halide with moments into a metal.", "r²SCAN can give a metal moments that are too large, or that the real one lacks, and can choose the wrong order.", "r²SCAN's large moments on Mn made several metals' volumes over 5% too large in our tests."], "caution": "The crystal's structure or ground state is in some doubt; see the notes after the results.", "values": {"mean_charges_e": {"Mn": 1.29, "Ge": 0.01, "O": -1.3}, "charges_of_unlike_sites_e": {"Ge1": 0.51, "Ge2": -0.49, "O1": -1.35, "O2": -1.26}, "mean_basin_volumes_Å3": {"Mn": 11.1, "Ge": 20.5, "O": 13.0}}, "structure": {"cell": {"a": 2.945, "b": 5.106, "c": 6.546, "alpha": 112.67, "beta": 99.1, "gamma": 91.04}, "sites": [["Mn", "1a", 0, 0, 0], ["Mn", "1a", 0.3852, 0.3589, 0.7649], ["Ge", "1a", 0.3426, 0.6729, 0.4607], ["Ge", "1a", 0.6706, 0.1334, 0.3837], ["O", "1a", 0.4252, 0.7816, 0.7818], ["O", "1a", 0.9596, 0.3628, 0.9523]], "relaxed_in": "r²SCAN", "starting_structure": "a calculated one from the Alexandria database"}, "ground_state": {"method": "r²SCAN", "program": "our DFT code", "energy_above_hull_meV_per_atom": 291, "magnetic_order": "antiferromagnetic", "kind_of_order_is_decided_in_this_method": false}, "notes_on_the_results": {"notes": ["The remaining notes are on the crystal's structure and ground state.", "The crystal's relaxation began in space group Pm with 6 atoms in the primitive cell, and didn't keep that symmetry.", "Another structure of this formula, one from Alexandria in space group Imm2, lies 10 meV per atom below the crystal.", "The magnetic order is undecided, since the lowest states are too close to rank with confidence."]}, "run_times": {"this_property": ["Our DFT code, r²SCAN single point with Bader charges (12 atoms, 567 k-points, spin-polarised): 3.0 min on 16 vCPUs (Intel Xeon)."]}}